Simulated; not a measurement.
{"formula": "ZnBrF", "space_group": "P2_1/c", "property": "one free layer's structure and bands, and the energy to peel it off the crystal", "method": {"name": "r²SCAN+rVV10, with HSE06 for the gap that is marked so", "program": "dft", "known_error": "In our tests its exfoliation energies lay within the wide scatter of measurements for three crystals and 35% under the one measurement for a fourth, the gaps of 11 monolayers were on average a fifth narrower than tunnelling spectra give on a substrate (which itself narrows them), and the ionisation energies of three dichalcogenides were within 0.15 eV of the usual values on a substrate, so that with the narrow gaps their affinities came out 0.4 to 0.6 eV too large, while wide-gap BN's ionisation energy was 1.5 eV too small. Those tests were all without HSE06."}, "notes": ["X lies along the layer's a, and Y along its b.", "The layer's values leave out spin–orbit coupling.", "The shortest contact between the crystal's layers is Br–Br.", "The layer was relaxed with about 14 Å of vacuum between its images, keeping its symmetry, and wasn't tested for distortions or unstable vibrations. Its cell is converged to about 0.3% by its stress, with any steps made between relaxations in fixed cells.", "The space group and the ground state are the bulk crystal's, as are the sizes of the errors in the later notes, though their warnings about the method hold for the layer too.", "The remaining notes are on the crystal's structure and ground state.", "The gap of a halide in r²SCAN+rVV10 is typically 25 to 35% too narrow, by our tests."], "caution": "Some of these results are doubtful; see the notes after them.", "values": {"exfoliation_energy_meV_per_Å2": 9.1, "exfoliation_energy_meV_per_atom": 27, "layer_band_gap_eV": 4.65, "layer_gap_is_direct": null, "layer_least_direct_gap_eV": 4.66, "layer_least_direct_gap_at": "Γ", "layer_band_gap_hse06_eV": 5.55, "layer_ionisation_energy_eV": 7.83, "layer_electron_affinity_eV": 3.18, "layer_magnetic_order": "none", "layer_thickness_between_outermost_nuclei_Å": 5.17, "layer_strain_when_freed_percent": {"least": -1.2, "greatest": -0.6}, "layer_spacing_in_the_crystal_Å": 7.88, "shortest_contact_between_layers_Å": 3.75}, "structure": {"free_layer": {"layer_group_in_its_standard_setting": "p2_1/b11", "cell": {"a": 4.922, "b": 7.16, "gamma": 90.0}, "columns": ["element", "x", "y", "height_Å"], "atoms": [["Zn", 0.1839, 0.7622, -1.223], ["Zn", 0.3161, 0.2623, -1.223], ["Zn", 0.6838, 0.7378, 1.223], ["Zn", 0.8162, 0.2377, 1.223], ["Br", 0.1043, 0.4898, -2.584], ["Br", 0.3957, 0.9898, -2.584], ["Br", 0.6043, 0.0102, 2.584], ["Br", 0.8957, 0.5102, 2.584], ["F", 0.6476, 0.3316, -0.364], ["F", 0.8524, 0.8316, -0.364], ["F", 0.1476, 0.1684, 0.364], ["F", 0.3524, 0.6684, 0.364]], "relaxed_in": "r²SCAN+rVV10"}, "bulk_crystal": {"cell": {"a": 8.154, "b": 4.983, "c": 7.202, "beta": 104.93}, "sites": [["Zn", "4e", 0.1538, 0.1827, 0.2857], ["Br", "4e", 0.3239, 0.1052, 0.6077], ["F", "4e", 0.0473, 0.6454, 0.6837]], "relaxed_in": "r²SCAN+rVV10", "starting_structure": "a calculated one from the Alexandria database"}}, "ground_state": {"method": "r²SCAN+rVV10", "program": "dft", "energy_above_hull_meV_per_atom": 98, "magnetic_order": "none"}, "notes_on_the_results": {"notes": ["The layer's gap comes out indirect, with its valence top at Y and its conduction bottom at Γ, but by under 0.1 eV, too little for the method to settle.", "In HSE06, by the DFT code, at the same positions and without spin–orbit coupling, the layer's gap is 5.55 eV, direct or nearly so. The crystal's gap in HSE06 is 5.07 eV."]}, "run_times": {"this_property": ["r²SCAN+rVV10 single point, 11 runs (12 atoms): from 15 s to 29 s (both of those: 80 k-points) on 4 vCPUs (Intel Xeon), summing to 4.0 min.", "r²SCAN+rVV10 single point (12 atoms, 80 k-points): 11 s on 16 vCPUs (Intel Xeon).", "r²SCAN+rVV10 relaxation in a fixed cell, 6 runs (12 atoms, 20 k-points, cell with vacuum): from 9 s to 13 s (both of those: 4 steps) on 16 vCPUs (Intel Xeon), summing to 65 s.", "r²SCAN+rVV10 single point with band energies, 2 runs (12 atoms, 20 k-points, cell with vacuum): 11 s (bands at 27 k-points) and 16 s (bands at 46 k-points) on 16 vCPUs (Intel Xeon).", "r²SCAN+rVV10 single point with band energies (12 atoms, 20 k-points, bands at 10 k-points, cell with vacuum): 23 s on 4 vCPUs (Intel Xeon).", "HSE06 single point with band energies (12 atoms, 12 k-points, bands at 2 k-points, cell with vacuum): 19 s on 32 vCPUs (Intel Xeon).", "HSE06 single point with band energies (12 atoms, 24 k-points, bands at 2 k-points): 17 s on 16 vCPUs (Intel Xeon).", "Together these used 60 vCPU-minutes."]}}